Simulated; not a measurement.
{"formula": "Ba4Au3Si20", "space_group": "Pm-3n", "property": "Mössbauer parameters", "of": {"nucleus": "197Au"}, "method": {"name": "r²SCAN", "program": "dft", "known_error": "Those of linear gold(I) were 11 to 38% too small, and those of square-planar gold(III) up to 1.9 mm/s off, most of all where the measured one is near zero."}, "notes": ["Spin–orbit coupling is left out, which can move the gradients at and beside Au. In our tests it moved some heavy elements' by next to nothing, and Bi's in Bi₂Se₃ by over half.", "The line was fitted to shifts from −1.47 to +2.45 mm/s, so one outside that range may be further off."], "structure": {"cell": {"a": 10.456}, "sites": [["Ba", "2a", 0, 0, 0], ["Ba", "6c", 0.25, 0, 0.5], ["Au", "6d", 0.25, 0.5, 0], ["Si", "16i", 0.1837, 0.1837, 0.1837], ["Si", "24k", 0, 0.1172, 0.3049]], "relaxed_in": "r²SCAN", "starting_structure": "a calculated one from the Materials Project"}, "values": {"sites": {"Au": {"isomer_shift_mm_per_s": null, "quadrupole_splitting_mm_per_s": -0.18, "Vzz_1e21_V_per_m2": -1.71, "asymmetry": 0, "Vzz_axis": "along ⟨100⟩"}}}, "ground_state": {"method": "r²SCAN", "program": "dft", "energy_above_hull_meV_per_atom": 0, "magnetic_order": "none"}, "notes_on_the_results": {"notes": ["The parameters are for atoms at rest. Velocities are for the γ ray of 77.3 keV. The splitting has the sign of eQVzz, for the ground level's tabulated quadrupole moment Q of +547 mb (Stone, IAEA, INDC(NDS)-0833, 2021).", "At Au the isomer shift comes out as +3.71 mm/s.", "By Löwdin's projections in the DFT code, Au's d orbitals hold 9.55 electrons, and dxy + dx²−y² − (dxz + dyz)/2 − dz² is +0.02, with z along the axis of Vzz. These counts move charge from anions to cations, so they compare only between sites with like neighbours, and to about 0.03 electron. A positive imbalance makes Vzz more positive, but uneven p orbitals, which aren't counted, often outweigh it.", "The isomer shift is against a source in Pt, from the density at the nucleus by a straight line that is fitted to the measured shifts of 12 sites. It misses those by nearly a fifth of their range, so the shift isn't given as a value."]}, "run_times": {"this_property": ["r²SCAN single point with electric field gradients (54 atoms, 5×5×5 k-mesh): 1.9 min on 4 vCPUs (Intel Xeon).", "r²SCAN single point with electric field gradients on a coarser k-mesh as a check (54 atoms, 54 k-points): 68 s on 4 vCPUs (Intel Xeon).", "r²SCAN single point (54 atoms, 5×5×5 k-mesh): 39 s on 16 vCPUs (AMD EPYC).", "Together these used 22 vCPU-minutes."]}}